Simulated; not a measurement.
{"formula": "Na4GeO4", "space_group": "P-1", "property": "point defect", "of": {"defect": "Mg on Na's site", "site": ["Na", "2i", 0.2593, 0.2432, 0.013]}, "method": {"name": "HSE06 supercell at one k-point, with the atoms held where r²SCAN left them after a search in PBEsol, and corrected for its size", "program": "VASP 6.6.1, with our DFT code for the band gap and the permittivities, and pydefect 0.10.1 for the correction", "known_error": "Twenty donors' levels were 0.13 eV from measured ones on average, but the eight deeper than 0.1 eV were 0.3 off and the worst 1.2."}, "notes": ["The remaining notes are on the crystal's structure and ground state.", "The gap in r²SCAN is typically 20 to 30% too narrow, by our tests."], "caution": "Some of these results are doubtful; see the notes after them.", "values": {"host_band_gap_eV": 4.66, "stable_charges": [1, 0], "transition_levels": [{"charges": "+1/0", "above_valence_band_eV": 4.51, "below_conduction_band_eV": 0.15, "kind": "shallow donor"}]}, "structure": {"cell": {"a": 5.664, "b": 5.673, "c": 8.563, "alpha": 81.3, "beta": 71.41, "gamma": 68.08}, "sites": [["Na", "2i", 0.0197, 0.2661, 0.4353], ["Na", "2i", 0.1065, 0.7288, 0.1792], ["Na", "2i", 0.2593, 0.2432, 0.013], ["Na", "2i", 0.4483, 0.2399, 0.6038], ["Ge", "2i", 0.343, 0.721, 0.755], ["O", "2i", 0.1401, 0.5305, 0.8047], ["O", "2i", 0.2042, 0.9741, 0.6239], ["O", "2i", 0.3373, 0.4702, 0.3613], ["O", "2i", 0.3518, 0.846, 0.9273]], "relaxed_in": "r²SCAN", "starting_structure": "a calculated one from the Materials Project"}, "ground_state": {"method": "r²SCAN", "program": "our DFT code", "energy_above_hull_meV_per_atom": 0, "magnetic_order": "none"}, "notes_on_the_results": {"notes": ["Charges from +1 to −1 were calculated, in a supercell of 72 atoms whose images lie 10.6 Å apart. There, at one mean-value k-point, away from Γ, VASP relaxed ten defect structures with PBEsol, and then, with r²SCAN, the best at each charge that the defect held. A relaxation stops, often at its first step in the second functional, once it is predicted to gain under 4 meV more in the first or 8 meV in the second, and that gain is counted. One that runs out of steps may have up to 50 meV left. The size correction (after Kumagai and Oba) uses a static permittivity of 5.8 to 7.2 by axis. Of three sites it is on the one that is lowest at a charge of +1, by 0.15 and 0.27 eV in PBEsol. Its other charges were started only there, and on another site its levels may differ. Of the four sites that Na has, only three were calculated.", "VASP then ran HSE06 on two of the defect's structures and on the perfect cell, with the atoms held. Those are the states that were stable in r²SCAN or might become so, and the hybrid hasn't tested any other charge. The valence-band top is the perfect cell's highest level, moved by r²SCAN's step from its k-point to the true top, and the gap of 4.7 eV is HSE06's by our DFT code.", "As the Fermi level rises through the gap, the defect's charge goes from +1 to 0. (+1/0) is shallow: no deeper state of its electron was found, and a hydrogen-like model with a calculated band mass of 0.43 free-electron masses binds it by roughly 0.15 eV. No negative state was found to be stable in the gap.", "Counting from the valence-band top, the study from r²SCAN's energies, in the same gap, has (+1/0) shallow, about 0.15 eV from the conduction-band bottom by a hydrogen-like model.", "At a charge of +1, it has 4 O at 2.01 to 2.03 Å, where Na had 4 O at 2.27 to 2.32 Å.", "In HSE06 some of the charge is in a band at a charge of 0, so that state is left out.", "At a charge of −1 the extra electrons spread widely from each of the search's usual starting structures that settled in PBEsol, whose conduction band lies too low. So four distorted starting structures were relaxed again at a k-point where that band lies 0.68 eV higher. None gave a settled structure with those electrons localised in the gap. A DX centre isn't ruled out.", "These further numbers aren't settled. A state at a charge of 0 isn't counted, since some of the charge is in a band. If it is counted, then by HSE06's own states, at +1 and 0, (+1/0) lies 0.02 eV inside the conduction band. The energy of so spread an electron depends on the cell. At its one k-point, the perfect crystal's lowest empty level lies 0.55 eV above the conduction-band bottom, and the electron gains up to 0.14 eV by exchange with itself.", "Places off the site weren't searched at a charge of +1, and so small an ion may lie lower at one. Only the nearest neighbours are listed, so longer bonds may be left out.", "A shallow level's depth isn't the hybrid's own, since the model takes its mass and permittivity from the study in r²SCAN. HSE06 often makes so wide a gap too narrow, by a few tenths of an eV or, in the widest, by over 2 eV, so levels may lie further from one edge or both than is given, and one just inside the true gap may be missed."]}, "run_times": {"this_property": ["Our DFT code, r²SCAN single point (18 atoms, 48 k-points): 15 s on 4 vCPUs (AMD EPYC).", "Our DFT code, HSE06 single point with band energies (18 atoms, 24 k-points, bands at 2 k-points): 78 s on 16 vCPUs (AMD EPYC).", "Our DFT code, r²SCAN single point with band energies (18 atoms, 75 k-points, bands at 4 k-points): 7 s on 16 vCPUs (AMD EPYC).", "Our DFT code, r²SCAN DFPT Γ-point phonons, permittivity and Born charges with their ground state (18 atoms, 48 k-points, further k-points of its own for the field's response): 52 s on 16 vCPUs (AMD EPYC).", "pydefect, finite-size charge corrections, 11 runs: 2 to 3 s each on 4 vCPUs, summing to 25 s.", "Its runs, timed or not, include those on the perfect crystal, and the semilocal search for the defect's structures."]}}